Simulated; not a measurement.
{"formula": "In5Cl4F3", "space_group": "C2/m", "property": "Bader charges", "method": {"name": "r²SCAN+rVV10, with Bader's analysis of the density", "program": "our DFT code", "known_error": "In our tests on over 100 crystals, our DFT code's and VASP's mean charges of an element differed by 0.01 e in the median, and by about 0.3 e at most, in perchlorates, where our DFT code's match a calculation with all the electrons."}, "notes": ["Sites are numbered by element in the order of the structure's list, and are given only where an element's atoms differ by 0.05 e or more.", "A Bader charge is not an oxidation state: in a salt it's usually smaller, and in an alloy it also counts how the atoms share the space.", "Our own script averages the atoms' charges, and gives any maximum of the density on a bond between two like atoms of a non-metal or metalloid to those atoms.", "The remaining notes are on the crystal's structure and ground state.", "The gap of a halide in r²SCAN+rVV10 is typically 25 to 35% too narrow, by our tests."], "caution": "The crystal's structure or ground state is in some doubt; see the notes after the results.", "values": {"mean_charges_e": {"In": 1.05, "Cl": -0.71, "F": -0.81}, "charges_of_unlike_sites_e": {"In1": 2.02, "In2": 0.81, "In3": 0.81, "Cl1": -0.67, "Cl2": -0.76}, "mean_basin_volumes_Å3": {"In": 25.9, "Cl": 31.3, "F": 14.9}}, "structure": {"cell": {"a": 15.032, "b": 4.238, "c": 12.536, "beta": 131.31}, "sites": [["In", "2a", 0, 0, 0], ["In", "4i", 0.3408, 0, 0.2919], ["In", "4i", 0.4142, 0, 0.6923], ["Cl", "4i", 0.1281, 0, 0.9456], ["Cl", "4i", 0.148, 0, 0.534], ["F", "2b", 0, 0.5, 0], ["F", "4i", 0.152, 0, 0.2184]], "relaxed_in": "r²SCAN+rVV10", "starting_structure": "a calculated one from the Alexandria database"}, "ground_state": {"method": "r²SCAN+rVV10", "program": "our DFT code", "energy_above_hull_meV_per_atom": 47, "magnetic_order": "none"}, "notes_on_the_results": {"notes": ["The remaining notes are on the crystal's structure and ground state.", "The crystal's relaxation moved far from the starting structure."]}, "run_times": {"this_property": ["Our DFT code, r²SCAN+rVV10 single point with Bader charges (12 atoms, 135 k-points): 15 s on 16 vCPUs (Intel Xeon)."]}}